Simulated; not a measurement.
{"material": "amorphous Zr₀.₈Si₀.₂O₁.₇₁N₀.₁₉ on 4H-SiC", "family": "amorphous insulators on GaN and silicon carbide", "design": {"channel": "4H-SiC", "host": "Zr", "guest": "Si", "share": 0.2, "nitrogen": 0.1}, "what": "one cell of amorphous Zr₀.₈Si₀.₂O₁.₇₁N₀.₁₉", "formula": "Zr28N6O61Si7", "method": "Quenched from the melt with the learned potential PET-MAD, which also gave the vibrations, and relaxed with its cell in r²SCAN (our DFT code). The gap with vibrations is from one snapshot, so its difference from the gap at rest is noisy. A gap is at Γ. It passes over one filled level for every 20 anions, and up to as many empty ones that are spread over fewer than ten atoms. The optical permittivity is from r²SCAN in VASP.", "check_against_measurements": {"summary": "Barriers for holes were compared with 18 photoemission values from three groups, mostly of simple oxides on GaN. A change of insulator within one group's values was 0.63 eV off, against 1.03 eV for predicting no change, but among the metal oxides alone it was hardly better than predicting no change. Barriers for electrons failed the same check (1.6 eV off, no better than no change), and oxynitrides, the interface's own dipole and the other properties are unchecked.", "properties": {"barrier for holes": {"bar": "missed, with an error in a change of 0.63 eV, where 0.5 was allowed and predicting no change gives 1.03", "least_change_taken_as_resolved": "0.65 eV"}}, "failed": {"barrier for electrons": "an error in a change of 1.63 eV, against a bar of 0.50 and 1.60 for predicting no change"}}, "known_limit": "Against 12 measured cases on GaN and SiC, ten of this method's conduction edges were within about 0.8 eV, as often high as low. MgO's was about 3 eV too low, and that of an oxide of Al and Ti 1.5 eV too high. So a change in the barrier for electrons between insulators was no better than predicting none.", "caveats": ["By our own rule, a cell is partly crystallised if its cations' strongest Bragg peak is over half a perfect crystal's. Glassy ones have 0.15 to 0.4 of it, and some lie between.", "The hybrid's gaps of these glasses can miss those of real films by about 2 eV either way. Silica's is 9.9 eV against a measured 8.9 (Afanas'ev and Stesmans, 2000), and MgO's barriers on GaN are 2.3 eV for holes and 0.1 for electrons, against a measured 1.2 and 2.8 (Supardan and colleagues, 2019)."], "quench_ps": 13.8, "partly_crystallised": false, "density_g_cm3": 4.728, "optical_permittivity_zz": 4.339, "gap_ev": {"r2scan": 3.776, "hse06": 4.714, "dielectric_dependent_pbe0": 5.308, "dielectric_dependent_pbe0_with_vibrations": 5.02}, "cations": {"Si": {"anions_around": 4.0, "median_bond_angstrom": 1.639}, "Zr": {"anions_around": 6.357, "median_bond_angstrom": 2.129}}, "largest_force_left_ev_angstrom": 0.028, "structure_from_learned_potential": {"lattice_angstrom": [[11.009, 0.0, 0.0], [0.0, 11.009, 0.0], [0.0, 0.0, 11.009]], "sites_fractional": [["O", 0.7761, 0.814, 0.2143], ["Zr", 0.2285, 0.232, 0.2063], ["Zr", 0.6708, 0.5243, 0.6735], ["Zr", 0.5288, 0.6113, 0.3515], ["O", 0.3609, 0.246, 0.3683], ["O", 0.0487, 0.1989, 0.2062], ["O", 0.1744, 0.0382, 0.8767], ["Zr", 0.3126, 0.1937, 0.9095], ["Si", 0.22, 0.0068, 0.737], ["Zr", 0.2238, 0.926, 0.0205], ["O", 0.6918, 0.5446, 0.2408], ["O", 0.8234, 0.2993, 0.2516], ["Zr", 0.0193, 0.1947, 0.5957], ["Zr", 0.6461, 0.368, 0.2083], ["O", 0.955, 0.4987, 0.2077], ["O", 0.9641, 0.7114, 0.1611], ["O", 0.7019, 0.3476, 0.6062], ["O", 0.1109, 0.7993, 0.9421], ["Zr", 0.2761, 0.753, 0.5364], ["O", 0.361, 0.3973, 0.5788], ["Zr", 0.0286, 0.0237, 0.3145], ["Si", 0.776, 0.2443, 0.6872], ["O", 0.046, 0.3957, 0.5238], ["O", 0.149, 0.6022, 0.5203], ["N", 0.3812, 0.8731, 0.9361], ["O", 0.8718, 0.5014, 0.4289], ["O", 0.5187, 0.4614, 0.7509], ["Zr", 0.8815, 0.1916, 0.1038], ["O", 0.3561, 0.0373, 0.511], ["Zr", 0.2542, 0.703, 0.2545], ["N", 0.8595, 0.0418, 0.2383], ["O", 0.3285, 0.5894, 0.383], ["Zr", 0.9743, 0.3652, 0.3415], ["N", 0.6579, 0.9667, 0.3836], ["O", 0.2647, 0.8671, 0.6949], ["O", 0.4502, 0.7623, 0.472], ["O", 0.8624, 0.7828, 0.9242], ["Zr", 0.7198, 0.7851, 0.8033], ["O", 0.6871, 0.6991, 0.4215], ["O", 0.3389, 0.6379, 0.6669], ["N", 0.9205, 0.2936, 0.7231], ["O", 0.8092, 0.1384, 0.5861], ["Zr", 0.7681, 0.1187, 0.3951], ["O", 0.6106, 0.9531, 0.1128], ["O", 0.1721, 0.5894, 0.1344], ["O", 0.8409, 0.04, 0.9971], ["Si", 0.2834, 0.1444, 0.4452], ["O", 0.9546, 0.9543, 0.4727], ["O", 0.5497, 0.7876, 0.2518], ["Si", 0.6531, 0.8944, 0.2487], ["O", 0.7011, 0.2443, 0.0574], ["N", 0.3469, 0.6013, 0.9004], ["Zr", 0.0186, 0.3873, 0.8499], ["O", 0.1031, 0.047, 0.6564], ["O", 0.5004, 0.425, 0.3072], ["O", 0.9244, 0.723, 0.4598], ["O", 0.7276, 0.4524, 0.8388], ["O", 0.5181, 0.9433, 0.6472], ["O", 0.3159, 0.845, 0.164], ["Zr", 0.5239, 0.3334, 0.4835], ["O", 0.0646, 0.5476, 0.7455], ["O", 0.2756, 0.1057, 0.0762], ["O", 0.207, 0.0804, 0.3364], ["O", 0.3985, 0.3611, 0.8937], ["O", 0.6964, 0.2035, 0.8073], ["Zr", 0.4203, 0.7478, 0.8022], ["Zr", 0.8998, 0.8884, 0.0921], ["Zr", 0.4822, 0.7938, 0.0709], ["Zr", 0.368, 0.4935, 0.0455], ["O", 0.9609, 0.1876, 0.4188], ["O", 0.2631, 0.3451, 0.0736], ["Si", 0.9185, 0.8389, 0.556], ["Zr", 0.2268, 0.4376, 0.4674], ["O", 0.1942, 0.2292, 0.5256], ["Zr", 0.8315, 0.6446, 0.3081], ["O", 0.1578, 0.3848, 0.3067], ["Zr", 0.5925, 0.3496, 0.8943], ["O", 0.01, 0.7848, 0.6619], ["O", 0.5469, 0.4296, 0.0587], ["Si", 0.0254, 0.5852, 0.1113], ["O", 0.1893, 0.3331, 0.8107], ["O", 0.4198, 0.6302, 0.1642], ["Zr", 0.0097, 0.7034, 0.8378], ["N", 0.3427, 0.1021, 0.7419], ["O", 0.9788, 0.2925, 0.9933], ["O", 0.8328, 0.6257, 0.7013], ["O", 0.5804, 0.7291, 0.924], ["O", 0.6339, 0.2417, 0.359], ["O", 0.5722, 0.5117, 0.5076], ["Zr", 0.6517, 0.0736, 0.9574], ["O", 0.6673, 0.9471, 0.8373], ["O", 0.5916, 0.7081, 0.6886], ["O", 0.4963, 0.1662, 0.9441], ["Zr", 0.3306, 0.4707, 0.7569], ["Zr", 0.9756, 0.5735, 0.5759], ["Si", 0.4434, 0.0689, 0.6312], ["O", 0.0661, 0.937, 0.1511], ["O", 0.7836, 0.8563, 0.6185], ["O", 0.186, 0.8066, 0.3853], ["O", 0.5233, 0.1843, 0.5909], ["O", 0.9991, 0.5556, 0.9693], ["Zr", 0.6114, 0.8432, 0.523]]}, "structure_after_r2scan": {"lattice_angstrom": [[11.137, 0.377, 0.147], [0.377, 10.966, -0.032], [0.147, -0.032, 10.974]], "sites_fractional": [["O", 0.7678, 0.8103, 0.2104], ["Zr", 0.2231, 0.2288, 0.1953], ["Zr", 0.6701, 0.5295, 0.6833], ["Zr", 0.5248, 0.613, 0.3581], ["O", 0.3518, 0.2416, 0.3335], ["O", 0.0474, 0.1921, 0.2046], ["O", 0.1717, 0.0429, 0.8655], ["Zr", 0.3178, 0.1936, 0.9044], ["Si", 0.2258, 0.0109, 0.727], ["Zr", 0.2129, 0.9303, 0.0105], ["O", 0.6841, 0.5419, 0.2431], ["O", 0.8261, 0.3114, 0.2394], ["Zr", 0.0295, 0.2042, 0.5904], ["Zr", 0.6431, 0.3639, 0.2191], ["O", 0.9553, 0.4982, 0.204], ["O", 0.9697, 0.7122, 0.1693], ["O", 0.7205, 0.354, 0.6136], ["O", 0.1067, 0.8021, 0.937], ["Zr", 0.2681, 0.7422, 0.5331], ["O", 0.363, 0.3976, 0.5632], ["Zr", 0.0428, 0.0099, 0.3236], ["Si", 0.7917, 0.2478, 0.6977], ["O", 0.0472, 0.393, 0.519], ["O", 0.1446, 0.5964, 0.5171], ["N", 0.3726, 0.8701, 0.9334], ["O", 0.8684, 0.4985, 0.4278], ["O", 0.5211, 0.4219, 0.7251], ["Zr", 0.8854, 0.1901, 0.1039], ["O", 0.3852, 0.0523, 0.497], ["Zr", 0.2424, 0.7174, 0.2488], ["N", 0.8688, 0.0356, 0.2459], ["O", 0.322, 0.607, 0.38], ["Zr", 0.9711, 0.3592, 0.336], ["N", 0.6535, 0.965, 0.3849], ["O", 0.2719, 0.867, 0.6894], ["O", 0.4437, 0.7636, 0.4802], ["O", 0.8579, 0.7786, 0.9241], ["Zr", 0.7151, 0.7871, 0.8085], ["O", 0.6824, 0.6992, 0.4187], ["O", 0.3312, 0.633, 0.6669], ["N", 0.9308, 0.2992, 0.7294], ["O", 0.8278, 0.1383, 0.5991], ["Zr", 0.7758, 0.0966, 0.4123], ["O", 0.6023, 0.9568, 0.1165], ["O", 0.1761, 0.5873, 0.1356], ["O", 0.8468, 0.0356, 0.0029], ["Si", 0.2944, 0.1453, 0.428], ["O", 0.9362, 0.9513, 0.4712], ["O", 0.5414, 0.7904, 0.2541], ["Si", 0.6422, 0.8924, 0.2497], ["O", 0.6977, 0.2384, 0.0649], ["N", 0.3586, 0.5963, 0.8949], ["Zr", 0.0293, 0.388, 0.8538], ["O", 0.1166, 0.0484, 0.6364], ["O", 0.5036, 0.4252, 0.3331], ["O", 0.9176, 0.7177, 0.4565], ["O", 0.6941, 0.4791, 0.8582], ["O", 0.5227, 0.9472, 0.6547], ["O", 0.3076, 0.854, 0.1616], ["Zr", 0.546, 0.3448, 0.5119], ["O", 0.0577, 0.5452, 0.7432], ["O", 0.2725, 0.1029, 0.0631], ["O", 0.2111, 0.074, 0.3356], ["O", 0.4, 0.3614, 0.897], ["O", 0.7103, 0.2147, 0.818], ["Zr", 0.4149, 0.7466, 0.798], ["Zr", 0.9009, 0.8889, 0.1062], ["Zr", 0.4752, 0.7947, 0.0731], ["Zr", 0.3569, 0.4946, 0.0468], ["O", 0.9664, 0.184, 0.4195], ["O", 0.2531, 0.3449, 0.0644], ["Si", 0.9061, 0.8342, 0.5533], ["Zr", 0.2254, 0.4305, 0.455], ["O", 0.2063, 0.2343, 0.5151], ["Zr", 0.8238, 0.639, 0.3061], ["O", 0.1496, 0.385, 0.2984], ["Zr", 0.5885, 0.3493, 0.9015], ["O", 0.9981, 0.7828, 0.6594], ["O", 0.5311, 0.4183, 0.074], ["Si", 0.0308, 0.5832, 0.1148], ["O", 0.1996, 0.3351, 0.8057], ["O", 0.4117, 0.6357, 0.1603], ["Zr", 0.0085, 0.7062, 0.8379], ["N", 0.3407, 0.1058, 0.7332], ["O", 0.9767, 0.2914, 0.9924], ["O", 0.8268, 0.6191, 0.6984], ["O", 0.5807, 0.7385, 0.9273], ["O", 0.6563, 0.2441, 0.3793], ["O", 0.577, 0.5268, 0.5187], ["Zr", 0.6558, 0.0732, 0.9696], ["O", 0.6784, 0.9559, 0.8392], ["O", 0.5859, 0.7092, 0.6951], ["O", 0.4986, 0.1608, 0.9386], ["Zr", 0.3406, 0.4632, 0.7494], ["Zr", 0.9714, 0.5683, 0.5739], ["Si", 0.452, 0.0776, 0.6287], ["O", 0.0715, 0.926, 0.1563], ["O", 0.7706, 0.8523, 0.6151], ["O", 0.1708, 0.8221, 0.3882], ["O", 0.5383, 0.1862, 0.6045], ["O", 0.0107, 0.557, 0.9715], ["Zr", 0.6021, 0.842, 0.5224]]}, "run_times": ["r²SCAN and HSE06 on the channel's crystal in our DFT code (8 atoms): 8 s on 16 vCPUs (Intel Xeon).", "melt, quench and vibrations of the glass with PET-MAD, 6 runs (102 atoms): 1,343 to 1,429 s each on 4 vCPUs (AMD EPYC).", "r²SCAN relaxation of the glass in our DFT code, 6 runs (102 atoms): 193 to 798 s each on 16 vCPUs (AMD EPYC, Intel Xeon).", "levels of the glass in our DFT code, once with HSE06 and twice with dielectric-dependent PBE0, 6 runs (102 atoms): 221 to 523 s each on 16 vCPUs (AMD EPYC, Intel Xeon).", "melt and quench of the insulator on the channel with PET-MAD, 10 runs (281 atoms): 931 to 1,054 s each on 16 vCPUs (AMD EPYC, Intel Xeon).", "r²SCAN relaxation of the stack in our DFT code, 10 runs (377 atoms): 190 to 599 s each on 16 vCPUs (Intel Xeon)."]}